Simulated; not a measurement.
{"formula": "CrFeNi2", "space_group": "P4/mmm", "property": "electric field gradients and quadrupole couplings", "method": {"name": "r²SCAN", "program": "our DFT code", "known_error": "In our tests on 74 crystals, none a known magnet or with a U, 83 quadrupole couplings lay typically 10% from the measured ones, but small ones can be far off, and in four salts with nearly degenerate d orbitals Fe's Mössbauer splittings were mostly 1.6 to 3 times too large."}, "notes": ["The gradients are for atoms at rest. Vzz is the tensor's principal value of largest size. A coupling is the size of eQVzz/h, for the isotope's tabulated quadrupole moment Q (Stone, IAEA, INDC(NDS)-0833, 2021).", "The gradient at Ni is less sure than the known error says. In our repeats of gradients over 0.3 × 10²¹ V/m² that passed our other checks, our DFT code's and VASP's sizes differed by over a quarter at 17 of 48 sites of Ni and 12 of 44 of Ir, against 4% of all others.", "The gradients are those of the magnetic state, whose order, uneven filling of the orbitals or slight distortion can give a site a gradient or an asymmetry that the structure's symmetry forbids. Where it makes a site's atoms differ, the largest is given. An NQR line leaves out the hyperfine field of that order, which would split it.", "The remaining notes are on the crystal's structure and ground state.", "r²SCAN puts the magnetic metals Cr, Fe and Co too low in energy beside many of their compounds, so one that has been made can seem unstable, most of all where that element is among its competing phases.", "r²SCAN can give a metal moments that are too large, or that the real one lacks, and can choose the wrong order."], "caution": "Some of these results are doubtful; see the notes after them.", "structure": {"cell": {"a": 3.591, "c": 3.542}, "sites": [["Cr", "1a", 0, 0, 0], ["Fe", "1c", 0.5, 0.5, 0], ["Ni", "2e", 0, 0.5, 0.5]], "relaxed_in": "r²SCAN", "starting_structure": "a calculated one from the Alexandria database"}, "values": {"sites": {"Cr": {"Vzz_1e21_V_per_m2": -0.42, "asymmetry": 0.0, "Vzz_axis": "along c", "isotope": "53Cr", "quadrupole_coupling_size_MHz": 1.53, "highest_NQR_line_MHz": 0.763}, "Fe": {"Vzz_1e21_V_per_m2": 0.89, "asymmetry": 0.0}, "Ni": {"Vzz_1e21_V_per_m2": 2.1, "asymmetry": 0.75, "isotope": "61Ni", "quadrupole_coupling_size_MHz": 8.23, "highest_NQR_line_MHz": 4.49}}}, "ground_state": {"method": "r²SCAN", "program": "our DFT code", "energy_above_hull_meV_per_atom": 83, "magnetic_order": "ferrimagnetic"}, "notes_on_the_results": {"notes": ["By Löwdin's projections, Cr's d orbitals hold 5.10 electrons, and dxy + dx²−y² − (dxz + dyz)/2 − dz² is −0.01, with z along the axis of Vzz. These counts move charge from anions to cations, so they compare only between sites with like neighbours, and to about 0.03 electron. A positive imbalance makes Vzz more positive, but uneven p orbitals, which aren't counted, often outweigh it.", "At Fe and Ni, a coarser mesh of k-points may change the gradient by up to a quarter, or by 0.04 × 10²¹ V/m² where it is small."]}, "run_times": {"this_property": ["Our DFT code, r²SCAN single point with electric field gradients, 2 runs (4 atoms, spin-polarised): 45 s (8,192 k-points) and 86 s (21,296 k-points) on 16 vCPUs (AMD EPYC).", "Our DFT code, r²SCAN single point (4 atoms, 4,394 k-points, spin-polarised): 85 s on 4 vCPUs (AMD EPYC).", "Together these used 41 vCPU-minutes."]}}